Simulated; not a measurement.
{"material": "amorphous SiO₂/largely crystalline HfO₂ with an oxide layer of 75% Nd and 25% Mo", "family": "dipole layers between amorphous silica and largely crystalline hafnia", "design": {"dopant": "Nd", "codopant": "Mo", "share": 25}, "added_cations_1e14_per_cm2": {"Mo": 1.81, "Nd": 5.44}, "method": "Learned potentials made this structure. NEP89 quenched the two films, and PET-MAD relaxed them, and then, with every mass set to 25 u, melted the middle of the stack at 5000 K, held it at 3200 K for 4.5 ps, cooled it to 1400 K in 9 ps and then to 100 K, and relaxed it. r²SCAN in our DFT code at 500 eV (PAW, Γ point, dipole correction) then relaxed it for up to 12 steps, towards 0.12 eV/Å. Atoms tagged 0 stayed where the potentials put them, and those tagged 2 moved as one body. The undoped stacks' and crystalline oxides' values were calculated beforehand in our DFT code, with the same PAW files. A threshold shift is the vacuum step of a blank, which is the same stack with a layer of HfO₂, less this stack's. The learned potential is poor for open 4f shells, so it melted La in place of Nd, and only the DFT relaxation tells the two apart. There Nd is trivalent, with its 4f electrons held in the core, so their levels are left out of the gap.", "check_against_measurements": "This method missed its check: for six elements, differences between mean shifts were 0.32 V off, where 0.25 was allowed and predicting no change gives 0.44. That supports a large change's direction, and not its size. The other quantities are unchecked. No measured shift was compared for Mo. No measured shift was compared for Nd.", "limits": "There is no silicon channel, gate metal or fixed charge, and the layer was put at the interface by hand. The potentials have no explicit long-range electrostatics. PET-MAD's energies favour large dipoles more than r²SCAN's do, so it probably exaggerates differences between layers. The slab's free faces can set its gap. The melt's height is fixed by an assumed volume for each oxide, which the added thickness mostly repeats.", "note": "This is one small glass. Its step scatters from glass to glass by 0.6 to 1.2 V, depending on the layer, so only the mean of many is a prediction. A state's shares are as our DFT code divides it among the atoms, and another division would give other shares.", "caution": "Some of these results are doubtful; see the notes after them.", "zero_of_the_shifts": "The blank only adds HfO₂ to HfO₂, which should shift nothing, yet its vacuum step lies 0.26 ± 0.05 V from that of the stack with no layer, for an unknown cause. So the zero of these shifts is unsure by about that much, and those from the blank were mostly more negative than the measured ones.", "threshold_shift_of_all_cells_V": {"mean": -0.444, "standard_error": 0.076, "cells": 126, "mean_from_the_stack_with_no_layer": -0.181}, "r2SCAN": {"vacuum_step_hafnia_less_silica_eV": -0.852, "slab_gap_eV": 2.314, "highest_filled_state_shares": {"O": 0.95, "Si": 0.0, "Hf": 0.05, "Mo": 0.0, "Nd": 0.0}, "lowest_empty_state_shares": {"O": 0.39, "Si": 0.01, "Hf": 0.02, "Mo": 0.57, "Nd": 0.01}, "threshold_shift_V": -0.438, "largest_force_left_eV_per_angstrom": 0.049, "dopants": {"Mo": {"effective_coordination_number": 4.36, "oxygen_bond_angstrom": 1.818, "share_of_its_oxygens_on_Si": 0.2, "share_of_its_oxygens_on_Hf": 0.4}, "Nd": {"effective_coordination_number": 5.39, "oxygen_bond_angstrom": 2.406, "share_of_its_oxygens_on_Si": 0.34, "share_of_its_oxygens_on_Hf": 0.62}}, "Si_O_Si_bridges": 41, "oxygens_on_one_Si": 14, "O_O_bonds": 0}, "structure_from_the_learned_potentials": {"cell_angstrom": [10.5, 10.5, 30.0], "elements": "O Si O Si O O O Si Si Si Si O O O O O O O Si O O O O O O O O Si Si O O O Si Si Si Si O O O O O Si O Si Si O O Si O O O Si Si Si O O Si O O O O O O O O O O Si Si O O Si O O O Hf Hf O O O O Hf Hf O O Hf O O O Hf Hf O Hf O O O O O O Hf Hf Hf O Hf Hf O O O O O O O O O Hf Hf Hf O O O O Hf Hf O O O Hf O O Hf O Hf Hf O Hf O O O O Hf O O O O Mo O O Nd O O O O Nd O O O O O Nd Nd O O Mo Nd O Nd O", "tags": "00011100100010000111001100100010110000110000111000011111110011111011111012211122112222122111112111222211121111111112222122222211112121212212222211111111111111111111111", "positions_angstrom": [[5.39, 8.342, 5.889], [2.246, 3.444, 5.973], [2.34, 6.485, 7.957], [3.898, 7.711, 11.149], [8.72, 4.913, 10.663], [9.474, 3.402, 12.905], [1.194, 2.421, 5.255], [0.856, 8.887, 6.471], [7.309, 4.273, 10.083], [4.861, 2.137, 6.587], [2.404, 6.354, 6.328], [0.125, 1.775, 7.58], [9.666, 9.473, 10.361], [1.341, 10.381, 6.034], [5.27, 7.155, 8.204], [6.27, 3.005, 6.599], [5.158, 4.375, 8.448], [4.041, 3.47, 10.549], [8.905, 1.872, 12.895], [3.04, 1.228, 16.997], [3.773, 2.955, 5.68], [7.704, 4.504, 8.483], [1.388, 9.872, 11.856], [4.137, 4.134, 13.031], [3.962, 6.274, 5.959], [1.108, 8.76, 8.069], [2.5, 7.897, 10.266], [6.443, 4.4, 7.452], [5.823, 9.786, 6.503], [7.312, 9.922, 5.914], [7.294, 0.209, 10.272], [1.628, 7.661, 5.733], [7.99, 0.828, 15.587], [6.492, 0.633, 11.628], [0.986, 2.712, 8.56], [5.941, 8.342, 9.06], [6.418, 5.698, 6.46], [5.719, 9.681, 8.131], [3.866, 8.406, 12.624], [9.899, 0.979, 11.997], [4.353, 1.982, 8.139], [0.433, 1.247, 6.077], [5.031, 0.62, 6.029], [8.786, 10.09, 6.466], [10.263, 9.891, 11.819], [5.153, 8.394, 10.44], [3.937, 6.102, 11.318], [1.553, 7.498, 8.97], [9.752, 8.802, 6.203], [9.444, 0.815, 5.615], [1.853, 4.984, 5.638], [4.619, 4.651, 11.593], [10.281, 5.148, 10.134], [8.006, 3.916, 16.241], [1.887, 1.212, 14.282], [8.955, 1.189, 14.352], [0.206, 4.459, 12.963], [4.917, 0.956, 11.527], [0.121, 3.906, 9.208], [8.699, 10.322, 8.082], [7.535, 8.268, 9.331], [6.22, 4.922, 11.177], [4.054, 3.892, 15.729], [0.257, 6.611, 9.547], [1.658, 1.921, 9.797], [2.088, 3.343, 7.572], [0.67, 4.977, 11.482], [8.319, 9.715, 9.522], [4.964, 2.993, 9.28], [6.51, 2.798, 9.87], [1.567, 3.692, 13.459], [5.295, 6.881, 6.603], [9.028, 7.193, 16.385], [7.727, 0.466, 24.741], [7.398, 9.216, 22.927], [7.163, 7.525, 19.382], [5.413, 9.258, 13.962], [0.476, 7.403, 21.043], [10.167, 0.471, 24.69], [4.87, 9.223, 22.731], [1.76, 9.026, 14.852], [10.417, 5.627, 16.896], [1.036, 3.966, 23.216], [2.476, 3.965, 24.742], [4.917, 7.471, 24.689], [8.872, 5.716, 24.316], [8.897, 3.617, 20.365], [7.726, 3.966, 24.745], [2.149, 2.216, 22.928], [10.221, 2.128, 20.587], [9.955, 8.914, 17.295], [6.667, 9.822, 12.603], [7.27, 4.212, 19.422], [5.934, 0.444, 21.144], [2.476, 0.465, 24.742], [3.308, 8.018, 20.227], [0.418, 5.56, 18.766], [9.057, 0.496, 20.442], [7.399, 2.218, 22.929], [3.621, 5.716, 24.317], [3.622, 9.215, 24.316], [6.286, 3.968, 23.217], [6.1, 7.643, 14.81], [10.164, 5.534, 20.601], [10.191, 9.396, 20.625], [2.148, 9.216, 22.928], [6.226, 5.922, 18.58], [9.304, 4.486, 15.443], [4.099, 10.28, 15.098], [10.43, 5.894, 13.676], [0.901, 9.312, 18.942], [6.003, 4.014, 21.052], [3.856, 0.519, 19.58], [6.136, 2.557, 18.874], [4.992, 2.21, 20.516], [1.035, 0.466, 23.217], [8.872, 2.217, 24.318], [10.167, 3.972, 24.686], [10.121, 2.224, 22.732], [8.949, 8.52, 19.026], [7.727, 7.466, 24.742], [1.036, 7.467, 23.214], [8.872, 9.216, 24.317], [2.476, 7.465, 24.74], [10.12, 9.226, 22.73], [10.12, 5.725, 22.731], [4.821, 9.321, 20.556], [3.368, 9.139, 17.445], [1.058, 0.407, 21.05], [2.403, 7.792, 18.4], [2.149, 5.715, 22.928], [1.968, 0.62, 18.638], [6.286, 7.466, 23.216], [0.737, 2.052, 18.892], [6.285, 0.466, 23.216], [8.256, 6.041, 20.182], [7.399, 5.716, 22.93], [10.167, 7.472, 24.687], [6.111, 7.693, 21.04], [3.621, 2.216, 24.318], [4.871, 2.222, 22.734], [4.916, 3.97, 24.689], [4.917, 0.468, 24.688], [4.87, 5.725, 22.732], [2.832, 4.515, 14.683], [8.702, 10.312, 16.617], [9.818, 8.75, 12.894], [5.047, 6.144, 16.515], [7.634, 2.319, 16.224], [0.887, 10.477, 16.804], [3.47, 3.35, 20.163], [3.44, 6.134, 18.159], [8.208, 6.528, 14.361], [8.48, 4.37, 17.732], [0.917, 7.45, 16.973], [7.392, 1.856, 12.319], [6.566, 0.114, 15.26], [1.509, 4.726, 15.914], [2.616, 1.474, 11.727], [1.408, 7.724, 13.041], [6.833, 4.89, 15.652], [3.207, 6.222, 14.554], [2.282, 0.086, 15.526], [3.819, 5.452, 20.507], [5.908, 9.068, 18.807], [5.209, 0.403, 17.353], [0.845, 3.979, 21.156]]}, "structure_after_r2SCAN": {"cell_angstrom": [10.5, 10.5, 30.0], "elements": "O Si O Si O O O Si Si Si Si O O O O O O O Si O O O O O O O O Si Si O O O Si Si Si Si O O O O O Si O Si Si O O Si O O O Si Si Si O O Si O O O O O O O O O O Si Si O O Si O O O Hf Hf O O O O Hf Hf O O Hf O O O Hf Hf O Hf O O O O O O Hf Hf Hf O Hf Hf O O O O O O O O O Hf Hf Hf O O O O Hf Hf O O O Hf O O Hf O Hf Hf O Hf O O O O Hf O O O O Mo O O Nd O O O O Nd O O O O O Nd Nd O O Mo Nd O Nd O", "tags": "00011100100010000111001100100010110000110000111000011111110011111011111012211122112222122111112111222211121111111112222122222211112121212212222211111111111111111111111", "positions_angstrom": [[5.39, 8.342, 5.889], [2.246, 3.444, 5.973], [2.34, 6.485, 7.957], [3.897, 7.676, 11.138], [8.715, 4.919, 10.649], [9.475, 3.348, 12.832], [1.194, 2.421, 5.255], [0.856, 8.887, 6.471], [7.31, 4.262, 10.082], [4.861, 2.137, 6.587], [2.404, 6.354, 6.328], [0.125, 1.775, 7.58], [9.671, 9.441, 10.342], [1.341, 10.381, 6.034], [5.27, 7.155, 8.204], [6.27, 3.005, 6.599], [5.158, 4.375, 8.448], [4.042, 3.435, 10.551], [8.891, 1.82, 12.871], [3.016, 1.118, 16.929], [3.773, 2.955, 5.68], [7.704, 4.504, 8.483], [1.413, 9.844, 11.825], [4.154, 4.133, 13.033], [3.962, 6.274, 5.959], [1.108, 8.76, 8.069], [2.486, 7.862, 10.276], [6.443, 4.4, 7.452], [5.823, 9.786, 6.503], [7.312, 9.922, 5.914], [7.281, 0.181, 10.272], [1.628, 7.661, 5.733], [7.941, 0.759, 15.554], [6.471, 0.585, 11.633], [0.986, 2.712, 8.56], [5.941, 8.342, 9.06], [6.418, 5.698, 6.46], [5.719, 9.681, 8.131], [3.847, 8.336, 12.624], [9.885, 0.914, 11.99], [4.353, 1.982, 8.139], [0.433, 1.247, 6.077], [5.031, 0.62, 6.029], [8.786, 10.09, 6.466], [10.288, 9.839, 11.798], [5.138, 8.387, 10.432], [3.947, 6.067, 11.275], [1.553, 7.498, 8.97], [9.752, 8.802, 6.203], [9.444, 0.815, 5.615], [1.853, 4.984, 5.638], [4.619, 4.619, 11.585], [10.276, 5.156, 10.118], [7.964, 3.83, 16.133], [2.065, 1.069, 14.172], [8.921, 1.129, 14.328], [0.207, 4.411, 12.929], [4.898, 0.916, 11.528], [0.121, 3.906, 9.208], [8.699, 10.322, 8.082], [7.534, 8.257, 9.322], [6.223, 4.889, 11.184], [4.048, 3.864, 15.703], [0.247, 6.617, 9.524], [1.648, 1.92, 9.793], [2.088, 3.343, 7.572], [0.661, 5.003, 11.468], [8.32, 9.702, 9.52], [4.968, 2.986, 9.279], [6.517, 2.79, 9.853], [1.567, 3.607, 13.371], [5.295, 6.881, 6.603], [8.948, 7.096, 16.31], [7.661, 0.282, 24.628], [7.333, 9.032, 22.814], [7.098, 7.324, 19.249], [5.419, 9.157, 13.967], [0.404, 7.233, 20.916], [10.102, 0.287, 24.577], [4.804, 9.039, 22.618], [1.767, 8.9, 14.79], [10.376, 5.519, 16.808], [0.97, 3.782, 23.103], [2.41, 3.781, 24.63], [4.851, 7.287, 24.576], [8.806, 5.532, 24.203], [8.845, 3.407, 20.181], [7.661, 3.782, 24.632], [2.083, 2.032, 22.816], [10.19, 1.951, 20.47], [9.876, 8.802, 17.21], [6.644, 9.767, 12.594], [7.223, 3.979, 19.28], [5.868, 0.261, 21.035], [2.411, 0.281, 24.629], [3.272, 7.789, 20.182], [0.388, 5.46, 18.666], [8.982, 0.339, 20.354], [7.333, 2.034, 22.816], [3.555, 5.532, 24.204], [3.556, 9.031, 24.203], [6.22, 3.784, 23.105], [6.096, 7.516, 14.757], [10.103, 5.354, 20.496], [10.08, 9.233, 20.529], [2.083, 9.032, 22.815], [6.081, 5.711, 18.504], [9.258, 4.38, 15.323], [4.107, 9.989, 15.232], [10.448, 5.84, 13.671], [0.762, 9.168, 18.833], [6.008, 3.841, 20.929], [3.796, 0.388, 19.533], [6.046, 2.335, 18.752], [4.884, 2.072, 20.43], [0.97, 0.282, 23.104], [8.807, 2.033, 24.205], [10.102, 3.788, 24.574], [10.056, 2.039, 22.619], [8.846, 8.361, 18.926], [7.661, 7.282, 24.629], [0.971, 7.282, 23.101], [8.806, 9.032, 24.204], [2.41, 7.281, 24.628], [10.055, 9.042, 22.618], [10.054, 5.541, 22.618], [4.763, 9.16, 20.453], [3.152, 9.106, 17.564], [0.995, 0.214, 20.934], [2.27, 7.608, 18.396], [2.083, 5.531, 22.815], [1.923, 0.423, 18.543], [6.22, 7.282, 23.104], [0.682, 1.858, 18.764], [6.22, 0.282, 23.103], [8.185, 5.842, 20.037], [7.333, 5.532, 22.817], [10.102, 7.287, 24.574], [6.045, 7.485, 20.904], [3.556, 2.031, 24.205], [4.805, 2.038, 22.621], [4.851, 3.786, 24.576], [4.852, 0.284, 24.576], [4.804, 5.541, 22.62], [2.804, 4.441, 14.643], [8.651, 10.237, 16.575], [9.864, 8.672, 12.85], [5.003, 6.006, 16.37], [7.582, 2.249, 16.173], [0.826, 10.375, 16.672], [3.472, 3.324, 20.102], [3.412, 6.075, 17.993], [8.184, 6.373, 14.338], [8.431, 4.325, 17.61], [0.843, 7.33, 16.872], [7.37, 1.813, 12.313], [6.512, 0.047, 15.245], [1.466, 4.596, 15.848], [2.618, 1.405, 11.707], [1.417, 7.664, 12.992], [6.799, 4.797, 15.525], [3.132, 6.165, 14.538], [2.28, -0.049, 15.488], [4.125, 5.414, 20.273], [5.821, 8.879, 18.675], [5.142, 0.256, 17.344], [0.736, 3.781, 21.045]]}, "notes_on_the_results": {"known_limit": "Where our DFT code holds a lanthanide's 4f shell in the core, it uses pslibrary's PAW files with an added f projector. That projector was set by agreement with VASP, so a repeat in VASP isn't wholly independent. "}, "run_times": ["melt and quench of 2 cells with the learned potential PET-MAD, 64 runs (167 atoms): 3,159 to 6,174 s each on 4 vCPUs (AMD EPYC).", "r²SCAN relaxation in our DFT code, 128 runs (167 atoms): 173 to 892 s each on 16 vCPUs (AMD EPYC, Intel Xeon).", "HSE06 single point in our DFT code, 4 runs (167 atoms): 528 to 905 s each on 16 vCPUs (AMD EPYC)."]}